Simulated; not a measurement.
{"formula": "Rb2CeNpS4", "space_group": "P2/m", "property": "refractive index and optical absorption", "method": {"name": "r²SCAN+rVV10 by independent particles, moved to HSE06's gap, without excitons, local fields, phonons or spin–orbit coupling", "program": "dft", "known_error": "We have no test on magnets, and in our tests on 54 other crystals with direct gaps over 1.2 eV, it missed the refractive index measured below the gap by 3% on average."}, "notes": ["Spin–orbit coupling, which is left out, splits a partly filled f shell, and may change the gap and this spectrum markedly.", "The onsets share the error of HSE06's gap. We have no test on such magnets, and in our tests on four magnetic dioxides of actinides HSE06 missed the measured gap by 0.3 eV on average.", "The remaining notes are on the crystal's structure and ground state.", "r²SCAN leaves the 4f electron of trivalent Ce at the Fermi level, which can make an insulator a metal. A partly filled 4f shell has several states in r²SCAN, and a calculation can end in one that is up to 0.1 eV per atom above the lowest.", "A partly filled 5f shell has several states in r²SCAN, and a calculation can end in one that is up to 0.1 eV per atom above the lowest, with another gap and another ranking of the magnetic orders.", "The ground state's moments on neptunium are the spins alone, without the orbital moments that spin–orbit coupling brings. The real moments on neptunium, and their order, may be quite different, or they may vanish.", "r²SCAN puts the filled 5f levels of neptunium too high and the empty ones too low, so the real gap may be much wider than r²SCAN's.", "r²SCAN+rVV10 can choose the wrong magnetic order, or give one to a crystal that really has none."], "caution": "Some of these results are doubtful; see the notes after them.", "values": {"refractive_index_at_long_wavelengths": 2.17, "electronic_permittivity": 4.72, "refractive_index_at_589_nm": 2.35, "refractive_index_at_589_nm_by_polarisation": {"perpendicular to the ab plane": 2.11, "at 23° from b": 2.41, "at 23° from a": 2.49}, "birefringence_at_long_wavelengths": 0.222, "birefringence_at_589_nm": 0.379, "abbe_number": null, "onset_of_direct_absorption_at_1_per_μm_eV": 2.53, "onset_above_band_gap_eV": 0.43, "onset_of_direct_absorption_at_10_per_μm_eV": 2.78, "direct_absorption_at_589_nm_per_μm": 0, "efficiency_of_an_ideal_solar_cell_0.5_μm_thick_by_direct_absorption_percent": 13.7}, "structure": {"cell": {"a": 7.289, "b": 4.211, "c": 7.969, "beta": 107.73}, "sites": [["Rb", "1a", 0, 0, 0], ["Rb", "1e", 0.5, 0.5, 0], ["Ce", "1f", 0, 0.5, 0.5], ["Np", "1g", 0.5, 0, 0.5], ["S", "2m", 0.2362, 0, 0.6988], ["S", "2n", 0.271, 0.5, 0.3032]], "relaxed_in": "r²SCAN+rVV10", "starting_structure": "a calculated one from the Alexandria database"}, "ground_state": {"method": "r²SCAN+rVV10", "program": "dft", "energy_above_hull_meV_per_atom": 0, "magnetic_order": "antiferromagnetic"}, "notes_on_the_results": {"notes": ["Every transition is moved up by 1.33 eV, which makes the least direct gap 2.12 eV, as in HSE06. That is also its band gap, to within 0.02 eV.", "The transition across r²SCAN+rVV10's least direct gap is weak: its Kane energy 2|p|²/m is 0.01 eV, as a mean over polarisations. The first transition at that point whose mean Kane energy is 1 eV or more lies 2.52 eV higher.", "Direct absorption that is under 1 per μm, but can still matter in a thick piece, begins at the least direct gap of 2.12 eV.", "Some polarisation reaches 1 per μm at 2.32 eV, and at 2.68 eV all of them do, a spread of 0.36 eV. The first polarisation lies at 8° from a and the last perpendicular to the ab plane, 82° apart. In between, the strongest absorption falls back to 0.92 per μm, at 2.46 eV.", "Up to 9 eV, the mean ε₂, smoothed by 0.1 eV, has peaks of 2.6 at 2.9 eV and 5.4 at 6.0 eV.", "The mean index rises by 0.2800 from 656 to 486 nm, for an Abbe number of 4.8, which doesn't count, since the crystal absorbs at or near those wavelengths.", "Sunlight (AM1.5G) offers 12.4 mA/cm² above the band gap of 2.10 eV, of which a film 500 nm thick on a mirror, with no reflection at its front, absorbs 8.3. With only the radiative loss of a perfect absorber with that gap, a film's efficiency would be 13.7%. That is as uncertain as the absorption near the edge.", "The shift exceeds the gap that it corrects, so the strength of the absorption near the edge is uncertain. Where that absorption is strong, the index is uncertain too, even at long wavelengths. In a magnet one shift for all transitions is crude, and those within an ion's own shell, which colour many such crystals, are missing. With Np, spin–orbit coupling could lower the edge by anything from almost nothing to about 1.2 eV, and no value from this spectrum is corrected for that. If p, d or f levels of Np form a band edge, spin–orbit coupling mixes them, which can brighten a weak or forbidden transition, though not one that parity forbids, and can shrink the spread between polarisations. r²SCAN+rVV10 misplaces the f levels of Ce and Np, so the transitions from or to them are unreliable.", "The remaining notes are on the crystal's structure and ground state.", "A further run with spin–orbit coupling ended with markedly other moments than the ground state's, which may or may not be the coupling's doing."]}, "run_times": {"this_property": ["HSE06 single point with band energies, 2 runs (16 atoms, 3×3×3 k-mesh, bands at 8 k-points, spin-polarised): 15 to 17 min each on 32 vCPUs (Intel Xeon).", "PBEsol+U single point, with its SCF unconverged, 2 runs (16 atoms, 8 k-points, spin-polarised): 2.4 to 10 min each on 4 vCPUs (Intel Xeon).", "PBEsol+U single point (16 atoms, 8 k-points, spin-polarised): 4.8 min on 16 vCPUs (Intel Xeon).", "PBEsol+U single point (16 atoms, 8 k-points, spin-polarised): 63 s on 4 vCPUs (Intel Xeon).", "PBEsol+U search for the lowest filling of the orbitals (16 atoms, 8 k-points, spin-polarised, light settings): 8.8 min on 4 vCPUs (Intel Xeon).", "r²SCAN+rVV10 single point with independent-particle optics, 2 runs (16 atoms, 96 k-points, spin-polarised): 32 min (1 k-point for the optics, 74 empty bands) and 90 min (131 empty bands, k·p interpolation between the k-points) on 16 vCPUs (Intel Xeon).", "Together these used 52 vCPU-hours."]}}